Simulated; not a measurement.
{"formula": "HfGa3", "space_group": "I4/mmm", "property": "orbital make-up of the electronic states", "method": {"name": "r²SCAN, with Löwdin's projections of the states", "program": "our DFT code", "known_error": "In our tests on 61 crystals, our DFT code and VASP agreed within 0.05 eV on a centre and 1 point on a share nine times in ten, but another choice of orbitals often changes a share by 10 to 60% of itself, and typically moves a centre by 0.1 eV, or by 0.3 for an early metal's d and 0.7 for a metal's p."}, "notes": ["Our DFT code projects the states on free atoms' orbitals, made orthogonal by Löwdin's method, and our own script averages over energy, so counts and shares are approximate.", "A shell's centre is the mean energy of the middle 80% of its filled states, over all its element's atoms, and its marks are the means around their 10% and 90% points. Its count includes its share of the bonds, so a formally empty shell has one too.", "Energies are from the Fermi level, and states are counted down to −17 eV. A shell may have gaps between its marks, so its centre is a mean and needn't be a level. Weight in a distant band can pull a mark far out, and the centre too.", "Densities of states are of both spins, and are converged to about 5%, except beside narrow peaks and in dips. Those at the Fermi level are averaged over about 0.1 eV, so beside a steep edge they take in its tail.", "The rest of the states lies in shells that aren't named, such as most elements' outer s, or in no orbital, as between the atoms. Most metals' empty p shells aren't projected on, so their neighbours' counts and shares take in part of that weight.", "These states are calculated without spin–orbit coupling, which would split Hf 5d."], "values": {"filled_shells": {"Hf 5d": {"electrons_per_atom": 3.4, "centre_eV": -2.39, "lower_mark_eV": -6.7, "upper_mark_eV": -0.5}, "Ga 4s": {"electrons_per_atom": 1.0, "centre_eV": -6.34, "lower_mark_eV": -10.1, "upper_mark_eV": -2.4}, "Ga 4p": {"electrons_per_atom": 2.0, "centre_eV": -3.73, "lower_mark_eV": -8.8, "upper_mark_eV": -0.9}}, "states_at_the_fermi_level_per_eV_per_atom": 0.24, "mean_states_per_eV_per_atom_in_ranges_from_the_fermi_level": {"−1.5 to 0 eV": 0.48, "−0.3 to 0 eV": 0.27, "0 to 0.3 eV": 0.22, "0 to 1.5 eV": 0.24}, "shares_at_the_fermi_level_percent": {"Hf 5d": 55, "Ga 4p": 37, "Ga 4s": 5, "the rest": 2}, "states_at_the_fermi_level_per_eV_per_atom_of_its_element": {"Hf 5d": 0.53, "Ga 4s": 0.015, "Ga 4p": 0.12}}, "structure": {"cell": {"a": 3.858, "c": 9.023}, "sites": [["Hf", "2a", 0, 0, 0], ["Ga", "2b", 0, 0, 0.5], ["Ga", "4d", 0, 0.5, 0.25]], "relaxed_in": "r²SCAN", "starting_structure": "a measured one from the Crystallography Open Database"}, "ground_state": {"method": "r²SCAN", "program": "our DFT code", "energy_above_hull_meV_per_atom": 0, "magnetic_order": "none"}, "notes_on_the_results": {"notes": ["Within 1.5 eV of the Fermi level the density of states, per eV and atom and averaged over about 0.1 eV, is highest (0.83) at the lower end of that range. Within 1.5 eV of the Fermi level it is lowest (0.17) at +0.75 eV."]}, "run_times": {"this_property": ["Our DFT code, r²SCAN single point with density of states (4 atoms, 10×10×10 k-mesh, 19×19×19 k-mesh for the density of states): 22 s on 4 vCPUs (Intel Xeon)."]}}